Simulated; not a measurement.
{"formula": "Cd2SiO4", "space_group": "Fddd", "property": "the elastic constants, and the bulk, shear and Young's moduli", "method": {"name": "small strains, starting from the crystal as relaxed in LDA", "program": "our DFT code", "run_in": "LDA", "as_run": ["Our DFT code strained the relaxed crystal, in LDA."], "by_quantity": ["bulk modulus: LDA, Hill's mean"], "in_general": "The cell is strained slightly along each independent direction, its atoms are relaxed, and the elastic constants are read from the stresses, in the ground state's own method and magnetic order. The moduli are Hill's means for a dense polycrystal at 0 K. They say how a perfect crystal gives at first, and nothing of when it yields or breaks. Our DFT code, VASP or ABINIT gives the forces and stresses, and our own scripts fit the constants to them. Outside our DFT code they also relax the atoms, and they correct VASP's stress for its cutoff."}, "notes": ["Our DFT code strained the relaxed crystal, in LDA."], "values": {"bulk_modulus_in_GPa": 139, "shear_modulus_in_GPa": 45, "Young's_modulus_in_GPa": 122}, "structure": {"origin_choice": 2, "cell": {"a": 5.93, "b": 9.684, "c": 11.702}, "sites": [["Cd", "16f", 0.125, 0.4409, 0.125], ["Si", "8a", 0.125, 0.125, 0.125], ["O", "32h", 0.0313, 0.2691, 0.4496]], "relaxed_in": "LDA", "starting_structure": "a calculated one from the Materials Project"}, "notes_on_the_results": {"notes": ["Elastic constants in GPa (atoms relaxed under strains of about 1%, x along a and y in the plane of a and b): C₁₁ = 207, C₁₂ = 80.7, C₁₃ = 149, C₂₂ = 169, C₂₃ = 93.6, C₃₃ = 307, C₄₄ = 22.8, C₅₅ = 57.3, C₆₆ = 43.0.", "A polycrystal, by Hill's mean: bulk modulus 139 GPa, shear modulus 44.9 GPa, Young's modulus 122 GPa, Poisson's ratio 0.35."]}, "run_times": {"this_calculation": ["Our DFT code, LDA relaxation in a fixed cell for the elastic constants, 6 runs (14 atoms, 5×5×5 k-mesh): from 6 s (5 steps) to 10 s (4 steps) on 16 vCPUs, summing to 49 s.", "Our DFT code, LDA relaxation in a fixed cell for the elastic constants (14 atoms, 5×5×5 k-mesh, 3 steps): 8 s on 4 vCPUs (Intel Xeon).", "Together these used 14 vCPU-minutes."]}}